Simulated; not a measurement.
{"property": "core-level binding energies and their shifts (XPS)", "surface": "AlN(0001), with NH₂ on three in four of the top Al atoms and NH₃ on the rest", "species": "HCl (hydrogen chloride), after a reaction on the surface. It is split into Cl (with no bond to the surface) and H (bonded to the surface's N). Within the adsorbate 1 Cl–H bond opened.", "structure_from": "r²SCAN+rVV10 in our DFT code relaxed it, after a search with a learned potential. That search was for the whole adsorbate and met this product on the way, so other products may lie lower, and the barrier to it wasn't calculated. In that functional it lies at -1.20 eV from the clean slab and the free adsorbate.", "series": ["Core levels of the products of the adsorption of the hydrides of Si, P, S and Cl on AlN(0001), with NH₂ on three in four of the top Al atoms and NH₃ on the rest, changing the element", "Core levels of the products of the adsorption of the hydrogen halides on AlN(0001), with NH₂ on three in four of the top Al atoms and NH₃ on the rest, changing the halogen", "Core levels of the products of the adsorption of chlorinating gases on AlN(0001), with NH₂ on three in four of the top Al atoms and NH₃ on the rest, changing the gas", "Core levels of the products of the adsorption of HCl on NHx-ended nitrides, changing the nitride", "Core levels of the products of the adsorption of HCl on AlN(0001), changing how the surface is ended"], "slab": "The slab was cut from the bulk crystal, with 4 bilayers, and H on three in four of the back's N atoms, which fills its bands. The lowest 2 bilayers and those H are held. The best arrangements from annealing with the learned potential PET-MAD-S were at most 0.01 eV lower in DFT. Here its cell has 60 N, 48 Al, 37 H and Cl in all, on 1.00 nm², which makes 1.00 of the added species per nm². The slab is undoped, so the field of the crystal's spontaneous polarisation isn't screened by carriers. Its lowest empty level lies at its back, which narrows its gap and can take an adsorbate's electron.", "definition": "A binding energy is the energy that takes one electron out of that atom's core shell, with the other electrons relaxed and the nuclei held, as in the main line of an X-ray photoelectron spectrum (XPS). It counts from the clean face's vacuum level, with the substrate's own lines held where they are on the clean face, as spectra are aligned in practice. A measured spectrum counts from the sample's Fermi level, and so lies several eV lower, so it's the distances between the lines here, the substrate's included, that compare with one. A shift is this line less the other, so that a positive one is a higher binding energy. Its initial-state part is the change in the depth of the shell's Kohn–Sham level without a hole, and its final-state part is the rest, which is negative where the hole is better screened. Satellites, multiplets and vibrations are left out.", "method": "Plane-wave PAW DFT in VASP 6.6.1, in r²SCAN, HSE06 and PBEsol, all on that one structure, with a cutoff of 450 eV, real-space projectors, Gaussian smearing of 0.05 eV, the Γ point, and the Coulomb kernel cut off across the vacuum. The PAW files are N_GW, Al_GW, H and Cl_GW. Each energy is the difference of two self-consistent total energies, with and without the hole (ΔSCF). The hole is spherical and has no spin, and the rest of the core is frozen. The runs have no spin. The electron leaves the slab. Our own classical correction turns the thin slab, with a hole in every cell, into a thick solid with one hole. It treats the hole as a charge in a layered dielectric (after Komsa and Pasquarello, Phys. Rev. Lett. 110, 095505, 2013), whose permittivity is the slab's own answer to a field in r²SCAN. With a hole the bands' fillings are held, with few or no empty bands, so VASP's warnings of too few bands and of their order are expected. The energy is minimised until a step gains under 3 meV, or for at most 16 steps (twice, if those still gain over 30), in PBEsol from the ground state's orbitals, and then in each other functional from the last one's. That aims at the state which grows out of the ground state, though where the hole pulls an empty level down, electrons can drift into it. Charges are Bader's, from critic2, and count the hole's own. They're only a rough guide to a shift, since a hole makes its atom's basin swell, and the border between two atoms of one element moves easily. So a species' gain of Bader electrons overstates what the hole draws from the slab, most of all where its atom is bonded to the surface. A bond here is a distance within about 0.4 Å of the sum of two covalent radii.", "scale": "The calculation gives only differences, so each functional is made to match one measured line of each element, which no shift depends on: Cl 2p3/2 at 207.39 eV in HCl gas (as given by Beach, 1985); N 1s at 405.52 eV in NH3 gas (as given by Jana and Herbert, 2023); Al 2p3/2 at 72.7 eV from the Fermi level in aluminium (as given by Preobrajenski et al., 2021), with HSE06 made to match r²SCAN on AlCl3 gas instead. ", "known_errors": "Our lab check was on OH, water and small molecules on oxides, half of them on TiO₂. r²SCAN missed 14 measured shifts between two lines of one element in one sample by 0.30 eV on average, or 11% of their mean size (HSE06 by 0.31 eV and PBEsol by 0.29 eV), and by 1.1 at most, and had the right sign in 14 of the 14 of 0.2 eV or more. It missed 4 distances between lines of unlike elements by 0.34 eV on average, or 0.16% (HSE06 by 0.26 eV and PBEsol by 0.53 eV), and by 0.5 at most. That met our own marks. It had no case like this one, with such a species on this sort of substrate, so these values' errors may be larger. The scale of Al is set in a metallic crystal, and carries over to other materials less well. On such scales r²SCAN's binding energies of gases were off from measurements by -0.1 to +0.1 eV for Sn, -1.2 to -0.3 eV for Ti, -1.1 to -0.3 eV for Cr, +0.3 to +0.4 eV for Fe and +0.2 to +0.9 eV for Co (at most 0.3%), and no other element was tested. A distance between such a line and another element's has that error too, and shifts between like compounds should be surer. On the molecules by which we chose the PAW files, r²SCAN's shifts differed on average from those of all-electron PySCF, whose whole core relaxes, by 0.09 eV for Cl (3%; 7 molecules; 0.03 eV in the final-state part alone), 0.04 eV for N (1%; 8 molecules; 0.02 eV in the final-state part alone) and 0.15 eV for Al (6%; 6 molecules; 0.09 eV in the final-state part alone). In tests on a few insulators and semiconductors, a line moved by 0.03 eV on average and 0.16 at most with the holes twice as far apart, at the same coverage (21 holes, in PBEsol); by 0.03 eV on average and 0.10 at most with a thicker slab (9 holes, in PBEsol); by 0.01 eV on average and 0.08 at most with a finer k-mesh (15 holes, in PBEsol); by 0.03 eV on average and 0.13 at most with a cutoff of 600 eV and exact projectors (9 holes, in r²SCAN). Between our thin slabs of one compound, the distance of the substrate's own lines from each other varies by up to about 0.4 eV (0.7 in SrTiO₃). No shift of a surface species from a free molecule was checked against measurements, and such a one also has the error of the face's vacuum level. The lines are for this coverage, and include the field of the species in the other cells. In three PBEsol tests outside metals, a quarter of the coverage moved a line by 0.14 to 0.37 eV, or 14 to 27% of the species' change to the vacuum level. A line also depends on its structure: bonds 0.02 Å shorter moved one molecule's Hf 4f by 0.22 eV.", "substrate": {"about": "Its own lines are of a hole on one atom near the clean slab's middle, which is only 6 Å under its outermost atoms, moved by their initial-state shifts to the mean of that element's atoms there.", "doubt": "This polar slab has a field of its own, which tilted the inner levels by about 0.38 eV a bilayer in a PBEsol test of one ending. That lowers the top's lines against the substrate's own by roughly 0.55 eV, which isn't taken out, and can be most of a shift.", "binding_energy_eV": {"Al 2p3/2": {"r²SCAN": 77.44, "HSE06": 77.35, "PBEsol": 77.28}, "N 1s": {"r²SCAN": 400.7, "HSE06": 400.76, "PBEsol": 400.84}}, "standard_deviation_of_those_atoms'_levels_in_r²SCAN_eV": {"Al": 0.2, "N": 0.01}, "electronic_permittivity_in_the_slab's_middle_in_r²SCAN": 4.3, "change_of_the_vacuum_level_from_the_clean_face's_in_r²SCAN_eV": 1.7}, "lines": [{"line": "Cl 2p3/2", "atom": "Cl1", "which_is": "Cl (which has no bond to the surface)", "atoms_like_it_with_itself": 1, "hydrogen_bonds": ["accepted from N, 2.37 Å from the H", "accepted from N, 2.04 Å from the H", "accepted from N, 2.00 Å from the H"], "height_over_the_clean_face's_outermost_heavy_atom_ang": 2.4, "binding_energy_eV": {"r²SCAN": 200.77, "HSE06": 200.71, "PBEsol": 200.92}, "shifts": [{"from": "free HCl's Cl bonded to H", "eV": {"r²SCAN": -6.62, "HSE06": -6.68, "PBEsol": -6.47}, "initial-state_part_in_r²SCAN_eV": -4.21, "final-state_part_in_r²SCAN_eV": -2.41}], "in_r²SCAN": {"bader_charge_without_and_with_the_hole_e": [-0.78, 0.04], "species'_gain_of_bader_electrons_with_the_hole": 0.18, "correction_for_the_hole's_images_already_included_eV": 3.76}}, {"line": "N 1s", "atom": "N2", "which_is": "surface N bonded to 3 H and Al", "atoms_like_it_with_itself": 1, "bond_lengths_ang": {"H": [1.02, 1.05, 1.05], "Al": [1.92]}, "hydrogen_bonds": ["donated to N, 1.81 Å from the H", "donated to N, 2.00 Å from the H", "donated to Cl, 2.00 Å from the H"], "height_over_the_clean_face's_outermost_heavy_atom_ang": -0.1, "binding_energy_eV": {"r²SCAN": 402.96, "HSE06": 402.99, "PBEsol": 402.88}, "shifts": [{"from": "the substrate's own line", "eV": {"r²SCAN": 2.26, "HSE06": 2.23, "PBEsol": 2.04}, "initial-state_part_in_r²SCAN_eV": 1.17, "final-state_part_in_r²SCAN_eV": 1.09}], "in_r²SCAN": {"bader_charge_without_and_with_the_hole_e": [-1.57, -1.43], "correction_for_the_hole's_images_already_included_eV": 3.37}}], "agreement_of_the_functionals": {"shifts_whose_sign_they_agree_on": 2, "shifts_whose_sign_they_disagree_on": 0, "their_mean_span": "0.22 eV, or 5% of the shifts' mean size"}, "clean_face's_top_atoms'_binding_energies_in_r²SCAN_eV": ["N bonded to 2 H and Al, 0.0 Å deep: 401.50", "N bonded to 3 H and Al, 0.0 Å deep: 403.39", "N bonded to 4 Al, 2.5 Å deep: 400.50"], "structure": {"about": "In Å, with z along the outward normal. The atoms with lines are numbered, and the rest of the species and the slab's nearest atoms follow.", "cell_ang": [[10.752, 0.0, 0.0], [-5.376, 9.311, 0.0], [0.0, 0.0, 24.0]], "atoms": ["Cl1 0.00 0.00 0.00", "N2 1.67 -0.43 -2.47", "H 2.57 -0.03 -2.18", "H 1.74 -1.46 -2.30", "H 1.00 -0.13 -1.72", "Al 1.50 -0.33 -4.38", "H -0.71 0.79 -1.74", "H -0.68 -1.46 -1.74", "H 1.59 2.01 -1.84", "H 3.44 -2.28 -2.04", "H 4.35 -0.87 -2.13", "H 3.49 1.65 -1.95", "N 1.62 -3.26 -2.43", "H 0.76 -3.14 -1.91", "N 3.29 -0.33 -4.93", "N 4.27 -1.85 -2.45", "N 4.20 1.10 -2.43", "N 0.61 -1.88 -4.90", "N -1.26 1.32 -2.45", "N 0.61 1.22 -4.91", "N -1.11 -2.08 -2.43", "N 1.55 2.85 -2.41", "H -2.23 1.06 -2.22", "H -1.13 2.32 -2.20", "H 2.27 -3.82 -1.90", "Al 4.20 -1.88 -4.39"]}, "run_times": ["the ground state of a slab in VASP, in PBEsol and then r²SCAN and then HSE06, with its answer to a field (146 atoms): 761 s on 16 vCPUs (Intel Xeon).", "a core hole of a slab in VASP, in PBEsol and then r²SCAN and then HSE06, 2 runs (146 atoms): 431 to 544 s each on 16 vCPUs (AMD EPYC)."]}